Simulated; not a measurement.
{"formula": "Ca2CdSb2", "space_group": "Pnma", "property": "band gap under pressure", "method": {"name": "r²SCAN+rVV10, from cells of slightly less and more volume with the shape and atoms relaxed, at 0 K", "program": "dft", "known_error": "In our tests of r²SCAN on nine mostly stiff crystals without moments, the gap's dE/d ln V was on average 1.0 eV from the measured one and its dE/dP 7 meV per GPa, though a soft crystal's error per GPa can be many times that."}, "notes": ["The slopes leave out spin–orbit coupling, which can change them.", "The remaining notes are on the crystal's structure and ground state.", "Without spin–orbit coupling, a narrow gap in r²SCAN+rVV10 of a compound of Sb, Te, Hg or Tl can be too wide as well as too narrow.", "With spin–orbit coupling a gap in r²SCAN+rVV10 is usually too narrow, so it needn't be nearer the real one than the gap without."], "caution": "Some of these results are doubtful; see the notes after them.", "structure": {"cell": {"a": 7.263, "b": 4.609, "c": 17.493}, "sites": [["Ca", "4c", 0.0365, 0.25, 0.2273], ["Ca", "4c", 0.2242, 0.25, 0.4466], ["Cd", "4c", 0.1359, 0.25, 0.6513], ["Sb", "4c", 0.2455, 0.25, 0.071], ["Sb", "4c", 0.2436, 0.25, 0.8166]], "relaxed_in": "r²SCAN+rVV10", "starting_structure": "a measured one from the Crystallography Open Database"}, "values": {"gap_slope_with_pressure_meV_per_GPa": null, "gap_slope_with_log_volume_eV": null, "least_direct_gap_slope_with_log_volume_eV": null, "hydrostatic_bulk_modulus_GPa": 34.1}, "ground_state": {"method": "r²SCAN+rVV10", "program": "dft", "energy_above_hull_meV_per_atom": 0, "band_gap_eV": 0.59, "band_gap_with_spin_orbit_eV": 0.45, "magnetic_order": "none"}, "notes_on_the_results": {"notes": ["With 2% less and more volume (steps of 0.02 in ln V), and the shape and atoms relaxed, the pressure changes by +0.75 and −0.62 GPa, which is a bulk modulus of 34.1 GPa. Each 1% of volume changes a by 0.65%, b by 0.09% and c by 0.26%.", "The r²SCAN+rVV10 gap changes by −79 meV when squeezed and by +91 meV when stretched. Those make no single slope. The squeezed side alone gives a dE/d ln V of 3.93 eV and the stretched side 4.57, and neither counts as a result.", "The least direct gap changes by −79 meV when squeezed and by +91 meV when stretched. Those make no single slope. The squeezed side alone gives a dE/d ln V of 3.93 eV and the stretched side 4.57, and neither counts as a result.", "The remaining notes are on the crystal's structure and ground state.", "The ground state's band edges weren't searched for again with spin–orbit coupling, so its gap with that may be too wide."]}, "run_times": {"this_property": ["r²SCAN+rVV10 relaxation in a fixed cell, 8 runs (20 atoms, 80 k-points): from 13 s (1 step) to 92 s (5 steps) on 16 vCPUs, summing to 5.5 min.", "r²SCAN+rVV10 single point with band energies, 3 runs (20 atoms, 48 k-points): from 12 s (bands at 29 k-points) to 26 s (bands at 36 k-points) on 16 vCPUs, summing to 51 s.", "Together these used 1.7 vCPU-hours."]}}